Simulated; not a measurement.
{"formula": "Ge2SiS4", "space_group": "P2_1/c", "property": "point defect", "of": {"defect": "Si vacancy"}, "method": {"name": "HSE06 supercell at one k-point, with the atoms held where r²SCAN+rVV10 left them after a search in PBEsol, and corrected for its size", "program": "VASP 6.6.1, with our DFT code for the band gap and the permittivities, and pydefect 0.10.1 for the correction"}, "notes": ["Charges from +2 to −4 were calculated, in a supercell of 56 atoms whose images lie 10.9 Å apart. There, at one mean-value k-point, away from Γ, VASP relaxed 55 defect structures with PBEsol, and then, with r²SCAN+rVV10, the best at each charge that the defect held. A relaxation stops, often at its first step in the second functional, once it is predicted to gain under 4 meV more in the first or 8 meV in the second, and that gain is counted. One that runs out of steps may have up to 50 meV left. The size correction (after Kumagai and Oba) uses a static permittivity of 11.1 to 12.5 by axis.", "Only the nearest neighbours are listed, so longer bonds may be left out.", "The remaining notes are on the crystal's structure and ground state.", "The gap in r²SCAN+rVV10 is typically 20 to 30% too narrow, by our tests."], "caution": "Some of these results are doubtful; see the notes after them.", "values": {"host_band_gap_eV": 3.04, "stable_charges": [2, 0, -2, -4], "further_charges_may_be_stable": true, "transition_levels": [{"charges": "+2/0", "above_valence_band_eV": 0.89, "below_conduction_band_eV": 2.16}, {"charges": "0/-2", "above_valence_band_eV": 1.21, "below_conduction_band_eV": 1.84}, {"charges": "-2/-4", "above_valence_band_eV": null, "below_conduction_band_eV": null}]}, "structure": {"cell": {"a": 8.015, "b": 8.38, "c": 10.923, "beta": 117.37}, "sites": [["Ge", "4e", 0.0347, 0.1679, 0.2803], ["Ge", "4e", 0.4754, 0.747, 0.9026], ["Si", "4e", 0.1997, 0.7179, 0.5298], ["S", "4e", 0.0659, 0.1902, 0.6043], ["S", "4e", 0.1939, 0.6237, 0.7101], ["S", "4e", 0.2487, 0.5411, 0.4064], ["S", "4e", 0.4319, 0.6296, 0.0857]], "relaxed_in": "r²SCAN+rVV10", "starting_structure": "a guess, made by putting other elements into another crystal's structure, and relaxing or resizing it with learned potentials"}, "ground_state": {"method": "r²SCAN+rVV10", "program": "our DFT code", "energy_above_hull_meV_per_atom": 56, "magnetic_order": "none"}, "notes_on_the_results": {"notes": ["VASP then ran HSE06 on eight of the defect's structures and on the perfect cell, with the atoms held. Those are the states that were stable in r²SCAN or might become so, and the hybrid hasn't tested any other charge. The valence-band top is the perfect cell's highest level, moved by r²SCAN's step from its k-point to the true top, and the gap of 3.0 eV is HSE06's by our DFT code.", "A hybrid can put a charge's structures and spins in another order than r²SCAN+rVV10 does, and tends to favour bonds between anions. So any other one that r²SCAN+rVV10 had relaxed was to be repeated too, if by r²SCAN+rVV10's differences of energy it would come within 0.2 eV of being stable in HSE06, or within 0.8 eV where it has more such bonds than r²SCAN+rVV10's choice. That added two runs, at a charge of +1 and 0. For the charge of +1, another structure lies 0.06 eV below the first one that HSE06 ran, and takes its place. r²SCAN+rVV10 had put it about as low as its own choice.", "As the Fermi level rises through the gap, the defect's charge goes from +2 to 0, then −2, then −4. (+2/0) lies 0.89 eV above the valence-band top and 2.16 eV below the conduction-band bottom. It takes more than one electron at once, but there the charge +1 lies 0.10 eV higher, so near that a negative U isn't shown. (0/−2) lies 1.21 eV above the valence-band top and 1.84 eV below the conduction-band bottom. It takes more than one electron at once (negative U), and there the charge −1 lies 0.15 eV higher.", "At a charge of −4, one Ge atom nearby moves 1.1 Å towards the site, and then has 3 S at 2.39 to 2.47 Å, while 4 other Ge atoms move 0.6 to 0.9 Å towards the site. At a charge of −2, one S atom nearby moves 1.0 Å, and then has 1 S at 2.07 Å and 1 Ge at 2.42 Å, while 3 other S atoms move 0.5 to 0.7 Å. At a charge of 0, one S atom nearby moves 2.2 Å, into the empty site, and then has 2 S at 2.05 to 2.08 Å. At a charge of +2, one S atom nearby moves 2.0 Å, into the empty site, and then has 2 S at 2.00 to 2.08 Å, while one other S atom moves 1.9 Å, and 4 atoms have between them formed 3 S–S bonds of 2.00 to 2.11 Å.", "At a charge of +2 and 0 at least one starting structure didn't settle, or rearranged the whole cell, and is left out. At a charge of −2 or above, the vacancy's holes can bond the anions around it in many ways. So further starting structures brought those anions together, or moved one towards the empty site. The most promising new structures, if any, were also relaxed in r²SCAN+rVV10, and count where it finds them clearly lower. A still lower one isn't ruled out.", "HSE06 often makes so wide a gap too narrow, by a few tenths of an eV or, in the widest, by over 2 eV, so levels may lie further from one edge or both than is given, and one just inside the true gap may be missed.", "At one or more charges, the potentials at the distant atoms, on which the correction for the supercell's size is aligned, disagree among themselves. So that correction is unusually uncertain there, and the values that it's likeliest to spoil aren't given."], "on_the_method": {"known_error": "This sort of defect wasn't checked systematically, but donors' levels deeper than 0.1 eV were 0.3 eV from measured ones on average, and anion vacancies' 0.5 eV."}}, "run_times": {"this_property": ["Our DFT code, r²SCAN single point (28 atoms, 16 k-points): 12 s on 4 vCPUs (AMD EPYC).", "Our DFT code, r²SCAN single point (28 atoms, 60 k-points): 12 s on 16 vCPUs (AMD EPYC).", "Our DFT code, r²SCAN single point with band energies, 3 runs (28 atoms, 16 k-points): from 14 s (bands at 34 k-points) to 20 s (bands at 50 k-points) on 16 vCPUs (AMD EPYC), summing to 51 s.", "Our DFT code, HSE06 single point with band energies (28 atoms, 20 k-points, bands at 3 k-points): 3.9 min on 32 vCPUs (AMD EPYC).", "Our DFT code, r²SCAN single point with band energies (28 atoms, 30 k-points, bands at 4 k-points): 8 s on 16 vCPUs (AMD EPYC).", "Our DFT code, r²SCAN DFPT Γ-point phonons, permittivity and Born charges with their ground state (28 atoms, 24 k-points, further k-points of its own for the field's response): 1.9 min on 16 vCPUs (AMD EPYC).", "pydefect, finite-size charge corrections, 66 runs: 2 to 5 s each on 4 vCPUs, summing to 2.8 min.", "Its runs, timed or not, include those on the perfect crystal, and the semilocal search for the defect's structures."]}}